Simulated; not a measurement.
{"formula": "Rb2OsI2Br4", "space_group": "Fmmm", "property": "band gap", "method": {"name": "HSE06, without phonons or spin–orbit coupling", "program": "dft", "known_error": "In our one test on a magnet of a 4d or 5d metal HSE06's gap was about 2 eV wider than the measured one, and in 44 magnetic insulators of 3d metals it missed by 0.7 eV on average."}, "notes": ["Whether the gap is direct is judged in the zone of the magnetic cell, which is twice as large as the crystal's primitive cell and folds its bands.", "Spin–orbit coupling, which is left out, may change this gap.", "The remaining notes are on the crystal's structure and ground state.", "The magnetic orders were compared without spin–orbit coupling, which is strong on Os, and can change which is lowest.", "r²SCAN+rVV10 can choose the wrong magnetic order, or give one to a crystal that really has none."], "caution": "The crystal's structure or ground state is in some doubt; see the notes after the results.", "values": {"band_gap_eV": 1.27, "gap_type": "indirect", "least_direct_gap_eV": 1.36, "band_gap_with_spin_orbit_eV": null}, "structure": {"cell": {"a": 10.156, "b": 10.909, "c": 10.98}, "sites": [["Rb", "8f", 0.25, 0.25, 0.25], ["Os", "4a", 0, 0, 0], ["I", "8h", 0, 0.2476, 0], ["Br", "8g", 0.2426, 0, 0], ["Br", "8i", 0, 0, 0.2296]], "relaxed_in": "r²SCAN+rVV10", "starting_structure": "a calculated one from the Alexandria database"}, "ground_state": {"method": "r²SCAN+rVV10", "program": "dft", "energy_above_hull_meV_per_atom": 30, "band_gap_eV": 0.24, "band_gap_with_spin_orbit_eV": 0.32, "magnetic_order": "antiferromagnetic"}, "notes_on_the_results": {"notes": ["HSE06 with spin–orbit coupling isn't set up here for magnets. The change that the coupling makes in r²SCAN+rVV10 would leave a gap of 1.35 eV, but what it does to this partly filled shell there needn't hold in HSE06.", "The remaining notes are on the crystal's structure and ground state.", "The crystal's relaxation began in space group I4/mmm with 9 atoms in the primitive cell, and didn't keep that symmetry.", "Against the structure on which the magnetic orders were first compared, the lowest one's relaxation strains the crystal by up to 4.6% and shifts atoms by up to 0.09 Å.", "By the formula's charges, its Os has four 5d electrons, and in an octahedron spin–orbit coupling usually leaves such an ion with no moment (J = 0). So the real crystal may well have no moments on Os, and no order of them. In our tests K₂OsBr₆ and Ba₂YIrO₆ kept their moments even with the coupling, though both are really non-magnetic (Warzanowski et al., doi:10.1103/PhysRevB.108.125120, 2023; and Hammerath et al., arXiv:1707.06027, 2017)."]}, "run_times": {"this_property": ["HSE06 single point with band energies (18 atoms, 16 k-points, bands at 5 k-points, spin-polarised): 47 s on 32 vCPUs (Intel Xeon)."]}}